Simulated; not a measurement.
{"formula": "Zr3ZnN", "space_group": "Cmcm", "property": "relaxed structure and formation energy", "method": {"name": "r²SCAN", "program": "dft", "known_error": "On compounds other than oxides and halides in our tests, it missed measured formation enthalpies by 0.06 eV per atom and volumes by 1.6% on average. Its competing phases and elements may have used one too. Put on one zero, their energies agreed within 0.13 meV per atom in nine of ten, but about one magnetic run in fifty ended in another state."}, "notes": ["A learned potential took the relaxation's first steps, and DFT finished it. No distortion of lower symmetry was looked for, except any that an order of spins or orbitals brings, so the crystal may be unstable against one.", "The hull is built from a list of measured and predicted phases of these elements, in the same method. Most of those were relaxed by a learned potential and then loosely by DFT, which in a few left the potential's cell as it was.", "In our tests the cohesive energies of 22 transition metals missed by 0.4 eV per atom on average, and a compound carries its elements' errors in proportion.", "The states at the Fermi level are averaged over about 0.1 eV.", "A label such as Zr1 counts that element's sites, in the structure's order.", "The formation energy is relative to ω-Zr (lower in r²SCAN than its usual form), hcp Zn and N₂ molecules.", "Our list of phases has no other structure of this formula, so none was compared.", "The relaxed crystal is itself among the listed phases, one from the Materials Project."], "structure": {"cell": {"a": 3.352, "b": 11.491, "c": 8.885}, "sites": [["Zr", "4c", 0, 0.0499, 0.25], ["Zr", "8f", 0, 0.374, 0.0489], ["Zn", "4c", 0, 0.7442, 0.25], ["N", "4a", 0, 0, 0]], "relaxed_in": "r²SCAN", "before_relaxation": {"source": "a calculated one from the Materials Project", "space_group": "Cmcm", "cell": {"a": 3.354, "b": 11.485, "c": 8.889}, "sites": [["Zr", "4c", 0, 0.0502, 0.25], ["Zr", "8f", 0, 0.3736, 0.0491], ["Zn", "4c", 0, 0.7447, 0.25], ["N", "4a", 0, 0, 0]]}}, "values": {"formation_energy_eV_per_atom": -1.012, "energy_above_hull_meV_per_atom": 0, "cohesive_energy_eV_per_atom": 5.68, "band_gap_eV": 0.0, "states_at_fermi_level_per_eV_per_atom": 0.67, "unenhanced_sommerfeld_coefficient_mJ_per_K2_per_mol_of_atoms": 1.58, "density_g_per_cm3": 6.85, "volume_Å3_per_atom": 17.11, "magnetic_order": "none", "dimensions_of_bonding": 3, "is_polar": false, "nearest_neighbours_Å": {"Zr–N": 2.26, "Zr–Zn": 2.79}, "neighbours": {"Zr1": "2 N at 2.29 Å (151° apart), 2 Zn at 2.79 Å and 10 Zr (4 at 3.18, 4 at 3.26 and 2 at 3.35 Å)", "Zr2": "2 N at 2.26 Å (96° apart), 3 Zn (2 at 2.87 and 1 at 2.98 Å) and 10 Zr at 3.02 to 3.57 Å", "Zn": "8 Zr (2 at 2.79, 4 at 2.87 and 2 at 2.98 Å)", "N": "6 Zr (4 at 2.26 and 2 at 2.29 Å) [NZr₆ octahedron, angles 84 to 96°]"}, "shortest_distances_of_other_pairs_Å": {"Zn–Zn": 3.35}, "lowest_mixture_of_other_formulas": [{"formula": "Zr2N", "space_group": "P4_2/mnm", "share_of_atoms": 0.6, "formation_energy_eV_per_atom": -1.38, "structure_is_from": "the Materials Project"}, {"formula": "ZrZn", "space_group": "Pm-3m", "share_of_atoms": 0.4, "formation_energy_eV_per_atom": -0.322, "structure_is_from": "the Materials Project"}], "energy_above_that_mixture_meV_per_atom": -55}, "notes_on_the_results": {"notes": ["No lower state came from starting with parallel or opposed spins."]}, "run_times": {"relaxation_and_ground_state": ["r²SCAN single point, 9 runs (10 atoms): from 8 s (180 k-points, light settings) to 26 s (180 k-points, spin-polarised, light settings) on 4 vCPUs, summing to 2.5 min.", "r²SCAN single point, 3 runs (spin-polarised, light settings): from 9 s (10 atoms, 180 k-points) to 18 s (20 atoms, 96 k-points) on 16 vCPUs (AMD EPYC), summing to 44 s.", "r²SCAN relaxation (10 atoms, 288 k-points, 5 steps): 10 s on 16 vCPUs (AMD EPYC).", "r²SCAN single point with band energies (10 atoms, 288 k-points, bands at 242 k-points): 13 s on 16 vCPUs (AMD EPYC).", "Together these used 28 vCPU-minutes."]}}